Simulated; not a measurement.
{"formula": "NdFeO3", "space_group": "Pnma", "property": "relaxed structure and ground state", "method": {"name": "LDA", "program": "our DFT code", "in_general": "The crystal is relaxed with density functional theory in our DFT code, a plane-wave PAW code, using LDA, the local density approximation, with spin. DFT starts from a learned potential's guess (PET-MAD or PET-OMat) where that lies near the starting structure, and from the starting structure too where the guess goes far. A few collinear magnetic orders are tried wherever a moment survives, and the relaxation keeps the starting symmetry unless such an order lowers it. All this is at 0 K, for perfectly ordered crystals, without zero-point energy, spin–orbit coupling, a Hubbard U or long-range dispersion forces.", "caveats": ["Holding 4f in the core can leave false steps in formation energy against La and Lu, which keep it in the valence. We haven't measured them in LDA. A frozen 4f shell overstates the lanthanides' contraction. In our r²SCAN tests against measured cells, insulators' volumes were typically 2% too large with Pr or Nd and 1 to 2% too small with Dy to Tm, against 0.5% too large with Y, La or Lu.", "The ground state's runs didn't search the filling of the open d or f shell, so a state of lower energy, perhaps with a gap, may have been missed.", "Its PAW files were made for PBE, and in tests two programs' LDA formation energies typically differed by 0.01 eV per atom, and by 0.02 in oxides.", "Our PAW files hold the 4f electrons of Nd in the core, as those of a trivalent ion, so its 4f moments and levels are left out unless a method treats that shell by name."]}, "notes": ["Nd is calculated as trivalent, with its 4f electrons held in the core, so their moment and levels are left out. Its PAW file is pslibrary's, regenerated by Quantum ESPRESSO 7.5's atomic code with an added f projector that was set by agreement with VASP.", "Holding 4f in the core can leave false steps in formation energy against La and Lu, which keep it in the valence. We haven't measured them in LDA. A frozen 4f shell overstates the lanthanides' contraction. In our r²SCAN tests against measured cells, insulators' volumes were typically 2% too large with Pr or Nd and 1 to 2% too small with Dy to Tm, against 0.5% too large with Y, La or Lu."], "values": {"volume_Å3_per_atom": 10.55, "density_g_per_cm3": 7.81, "formation_energy_eV_per_atom": -2.646, "band_gap_eV": 0.0, "magnetic_order_without_4f_moments": "ferromagnetic", "net_spin_moment_without_4f_moments_μB_per_formula_unit": 2.59, "largest_atomic_spin_moment_without_4f_moments_μB": 2.11}, "structure": {"cell": {"a": 5.295, "b": 7.486, "c": 5.324}, "sites": [["Nd", "4c", 0.0313, 0.25, 0.4935], ["Fe", "4a", 0, 0, 0], ["O", "4c", 0.4949, 0.25, 0.5656], ["O", "8d", 0.224, 0.5349, 0.7242]], "relaxed_in": "LDA", "starting_structure": "a measured one from the Crystallography Open Database", "before_relaxation": {"space_group": "Pnma", "cell": {"a": 5.589, "b": 7.762, "c": 5.449}, "sites": [["Nd", "4c", 0.0491, 0.25, 0.4891], ["Fe", "4a", 0, 0, 0], ["O", "4c", 0.476, 0.25, 0.5866], ["O", "8d", 0.2051, 0.5459, 0.7045]]}}, "measured": ["Measured at 293 K: a = 5.589 Å, b = 7.762 Å and c = 5.449 Å (Streltsov and Ishizawa, Acta Crystallographica B, 1999; COD 2003124). The relaxed volume is 10.7% smaller. In the measured cell, the relaxed fractional coordinates put every atom within 0.18 Å of its measured place."], "notes_on_the_results": {"notes": ["Relaxed NdFeO₃: space group Pnma, 20 atoms in the primitive cell, 10.55 Å³ per atom, 7.81 g/cm³", "Neighbours: Nd has 9 O at 2.36 to 2.87 Å [1 more O at 2.98 Å]. Fe has 6 O (2 at 1.90 and 4 at 1.91 Å) [FeO₆ octahedron]. O1 has 2 Fe at 1.90 Å (159° apart) and 3 Nd (1 at 2.36, 1 at 2.48 and 1 at 2.87 Å). O2 has 2 Fe at 1.91 Å (160° apart) and 3 Nd (1 at 2.40, 1 at 2.52 and 1 at 2.66 Å). The shortest Nd–Fe distance is 3.11 Å, Nd–Nd 3.71 Å and Fe–Fe 3.74 Å.", "Formation energy: −2.646 eV per atom, from double hcp Nd (space group P6_3/mmc), hcp Fe (space group P6_3/mmc; LDA puts this form 160 meV per atom lower than bcc Fe) and O₂ molecules.", "Magnetism: ferromagnetic, with a net moment of 2.59 μB per formula unit (μ₀M = 0.572 T). The pairs that O bridges at over 140° are Fe–O–Fe at 3.75 Å (159 to 160°). The moments within atomic spheres, whose radii are about 0.4 of each atom's shortest bond and so grow with it, are Fe 2.11, O1 0.07, O2 0.07 μB. Nd's 4f moment is left out, since its 4f electrons are held in the core.", "This is the lowest state found from 22 collinear starts. On the structure relaxed from parallel spins, rougher runs with fewer k-points give the states these energies in meV per Fe, by the share of Fe–Fe pairs that are opposed: parallel, 0; 1/6 at 3.75 Å, 2/5 at 5.30 Å and none at 5.32 Å, +34; 1/3 at 3.75 Å, 2/5 at 5.30 Å and all at 5.32 Å, +63; 1/3 at 3.75 Å, 3/5 at 5.30 Å and none at 5.32 Å, +64. With each relaxed and with the full k-points, the best other state of short period (1/3 at 3.75 Å, 4/5 at 5.30 Å and none at 5.32 Å) lies 63 meV per Fe higher. An order that turns over less often, as with two layers up and two down, or unevenly, as with one spin in four, lies closer to parallel spins, at +34 meV per Fe in the rougher runs, but isn't counted as the best other state. At least one more order whose period is longer than the shortest in its direction lies closer too, and isn't counted either. The list leaves out further states, from +73 up.", "Band gap (LDA): none, so it is a metal. The density of states at the Fermi level, averaged over about 0.1 eV, is 0.68 per eV per atom. Its spin polarisation is 72%, in favour of the minority spin."]}, "run_times": {"this_calculation": ["The learned potential PET-OMat, first guess at the structure, which DFT may not use (20 atoms): 13 s on 4 vCPUs (AMD EPYC).", "Our DFT code, LDA single point, 14 runs (20 atoms): from 9 s (96 k-points, light settings) to 89 s (96 k-points, spin-polarised, light settings) on 4 vCPUs (AMD EPYC), summing to 7.3 min.", "Our DFT code, LDA single point, 21 runs (spin-polarised): from 13 s (40 atoms, 48 k-points, light settings) to 4.5 min (40 atoms, 240 k-points) on 16 vCPUs, summing to 21 min.", "Our DFT code, LDA relaxation, 7 runs (spin-polarised): from 83 s (20 atoms, 200 k-points, 7 steps) to 15 min (40 atoms, 96 k-points, 13 steps) on 16 vCPUs, summing to 45 min.", "Our DFT code, LDA single point with band energies (20 atoms, 420 k-points, bands at 205 k-points, spin-polarised): 29 s on 16 vCPUs (AMD EPYC).", "Together these used 18 vCPU-hours."]}}